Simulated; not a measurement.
{"formula": "Y3Ir2Si4", "space_group": "C2/m", "property": "Bader charges", "method": {"name": "r²SCAN, with Bader's analysis of the density", "program": "our DFT code", "known_error": "In our tests on over 100 crystals, our DFT code's and VASP's mean charges of an element differed by 0.01 e in the median, and by about 0.3 e at most, in perchlorates, where our DFT code's match a calculation with all the electrons."}, "notes": ["Sites are numbered by element in the order of the structure's list, and are given only where an element's atoms differ by 0.05 e or more.", "A Bader charge is not an oxidation state: in a salt it's usually smaller, and in an alloy it also counts how the atoms share the space.", "Our own script averages the atoms' charges, and gives any maximum of the density on a bond between two like atoms of a non-metal or metalloid to those atoms.", "Electrons between the atoms, as in an electride, count as an atom's unless the density has a maximum there.", "The values leave out spin–orbit coupling."], "structure": {"cell": {"a": 10.99, "b": 3.971, "c": 8.259, "beta": 100.99}, "sites": [["Y", "2a", 0, 0, 0], ["Y", "4i", 0.3323, 0, 0.3412], ["Ir", "4i", 0.3921, 0, 0.7238], ["Si", "4i", 0.0507, 0, 0.3847], ["Si", "4i", 0.2782, 0, 0.935]], "relaxed_in": "r²SCAN", "starting_structure": "a calculated one from the Alexandria database"}, "values": {"mean_charges_e": {"Y": 1.79, "Ir": -2.52, "Si": -0.08}, "charges_of_unlike_sites_e": {"Si1": 0.24, "Si2": -0.41}, "mean_basin_volumes_Å3": {"Y": 15.1, "Ir": 29.3, "Si": 18.3}}, "ground_state": {"method": "r²SCAN", "program": "our DFT code", "energy_above_hull_meV_per_atom": 46, "magnetic_order": "none"}, "notes_on_the_results": {"notes": ["The remaining notes are on the crystal's structure and ground state.", "Another structure of this formula, one from Alexandria in space group C2/m too but with its atoms arranged differently, lies 7 meV per atom below the crystal."]}, "run_times": {"this_property": ["Our DFT code, r²SCAN single point with Bader charges (9 atoms, 588 k-points): 17 s on 16 vCPUs (Intel Xeon)."]}}